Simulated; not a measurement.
{"formula": "Na3Ce2AcTe6", "space_group": "C2/m", "property": "magnetic ground state among collinear orders", "method": {"name": "r²SCAN+rVV10", "program": "dft", "known_error": "On compounds of Ce, Yb and the actinides in our tests, it told rightly whether a magnet has a net moment or is an antiferromagnet in 29 of 41, and gave moments to 30 of 43 that have no magnetic order."}, "notes": ["The moments are spins alone, and a site's is that within a sphere whose radius is about 0.4 of its atom's shortest bond.", "The values with spin–orbit coupling rest on a further run, with no atom moved and the spins started along c. All the others leave it out. A small change in Ce's spin doesn't show that the coupling matters little.", "r²SCAN leaves the 4f electron of trivalent Ce at the Fermi level, which can make an insulator a metal. A partly filled 4f shell has several states in r²SCAN, and a calculation can end in one that is up to 0.1 eV per atom above the lowest.", "The moment on Ce is the spin alone, without the orbital moment, which opposes the spin and is usually larger."], "caution": "Some of these results are doubtful; see the notes after them.", "structure": {"cell": {"a": 8.025, "b": 13.903, "c": 7.88, "beta": 109.93}, "sites": [["Na", "2a", 0, 0, 0], ["Na", "4g", 0, 0.3356, 0], ["Ce", "4h", 0, 0.1669, 0.5], ["Ac", "2d", 0, 0.5, 0.5], ["Te", "4i", 0.2398, 0, 0.7473], ["Te", "8j", 0.2461, 0.1715, 0.2537]], "relaxed_in": "r²SCAN+rVV10", "starting_structure": "a calculated one from the Alexandria database"}, "values": {"magnetic_order": "antiferromagnetic", "kind_of_order_is_decided_in_this_method": true, "net_moment_μB_per_formula_unit": 0.0, "site_moments_μB": {"Ce": [1.05, -1.05]}, "with_spin_orbit": {"sizes_of_spin_moments_μB": {"Ce": 1.04}}, "without_it_on_the_same_k_points": {"sizes_of_spin_moments_μB": {"Ce": 1.05}}, "list_of_orders": [{"order": "spins opposed in all of the Ce–Ce pairs at 4.63 Å and none at 7.87 Å", "energy_meV_per_magnetic_atom": -0.9}, {"order": "the ground state's order (spins opposed in all of the Ce–Ce pairs at 4.63 Å and all at 7.87 Å)", "energy_meV_per_magnetic_atom": -0.9}, {"order": "spins opposed in 2/3 of the Ce–Ce pairs at 4.63 Å and none at 7.87 Å", "energy_meV_per_magnetic_atom": -0.6}, {"order": "spins opposed in 2/3 of the Ce–Ce pairs at 4.63 Å and all at 7.87 Å", "energy_meV_per_magnetic_atom": -0.5}, {"order": "parallel spins", "energy_meV_per_magnetic_atom": 0}]}, "ground_state": {"method": "r²SCAN+rVV10", "program": "dft", "energy_above_hull_meV_per_atom": 2}, "notes_on_the_results": {"notes": ["By their coarse meshes of k-points, the list's energies can be several meV off.", "The lowest orders that were compared lie within 1 meV per magnetic atom of each other, so in this method the crystal would order only below about 10 K, if at all, unless other pairs of spins couple more strongly.", "Spins are opposed in all of the Ce–Ce pairs at 4.63 Å. The spins form alternating (010) layers, 2.3 to 4.6 Å apart.", "This is the lowest state found from 11 collinear starts. The list's distances and energies, per Ce, are from rougher runs with fewer k-points, on the structure relaxed from parallel spins. With the full k-points, and relaxed only where that promised a gain, this state lies 0.9 meV per Ce below parallel spins. Relaxing this order promised next to no gain, so its structure is the one to which the parallel start relaxed. The list leaves out further states, from −0.5 up.", "Beside the open 4f shell of trivalent Ce, the gap in r²SCAN+rVV10 usually opens at the 4f levels, and one of this size was typically a third of HSE06's in our tests."]}}